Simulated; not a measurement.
{"formula": "SrMgGe2", "space_group": "Pnma", "property": "electric field gradients and quadrupole couplings", "method": {"name": "r²SCAN", "program": "dft", "known_error": "In our tests on 74 crystals, 83 quadrupole couplings of various elements lay typically 10% from the measured ones, and within 25% four times in five, though small ones can be far off."}, "notes": ["The gradients are for atoms at rest. Vzz is the tensor's principal value of largest size. A coupling is the size of eQVzz/h, for the isotope's tabulated quadrupole moment Q (Stone, IAEA, INDC(NDS)-0833, 2021). A site's number counts its element's sites in the structure's order."], "caution": "Some of these results are doubtful; see the notes after them.", "values": {"sites": {"Sr": {"Vzz_1e21_V_per_m2": -3.09, "asymmetry": 0.67, "isotope": "87Sr", "quadrupole_coupling_size_MHz": 22.8, "highest_NQR_line_MHz": 3.65}, "Mg": {"Vzz_1e21_V_per_m2": -0.67, "asymmetry": 0.58, "Vzz_axis": "towards a neighbouring Ge", "isotope": "25Mg", "quadrupole_coupling_size_MHz": 3.22, "highest_NQR_line_MHz": 0.914}, "Ge1": {"Vzz_1e21_V_per_m2": -12.1, "asymmetry": 0.77, "isotope": "73Ge", "quadrupole_coupling_size_MHz": 57.3, "highest_NQR_line_MHz": 9.08}, "Ge2": {"Vzz_1e21_V_per_m2": 7.13, "asymmetry": 0.97, "isotope": "73Ge", "quadrupole_coupling_size_MHz": 33.8, "highest_NQR_line_MHz": 5.17}}}, "structure": {"cell": {"a": 8.241, "b": 4.109, "c": 11.334}, "sites": [["Sr", "4c", 0.1254, 0.25, 0.1306], ["Mg", "4c", 0.0078, 0.25, 0.6198], ["Ge", "4c", 0.1745, 0.25, 0.8252], ["Ge", "4c", 0.2126, 0.25, 0.432]], "relaxed_in": "r²SCAN", "starting_structure": "a calculated one from the Alexandria database"}, "ground_state": {"method": "r²SCAN", "program": "dft", "energy_above_hull_meV_per_atom": 43, "magnetic_order": "none"}, "notes_on_the_results": {"notes": ["At Sr, Ge1 and Ge2, a coarser mesh of k-points may change the gradient by up to a quarter, or by 0.04 × 10²¹ V/m² where it is small.", "Where the asymmetry is near 1, Vzz's sign and axis say little."]}, "run_times": {"this_property": ["r²SCAN single point with electric field gradients, 2 runs (16 atoms): 13 s (240 k-points) and 24 s (520 k-points) on 16 vCPUs (AMD EPYC)."]}}